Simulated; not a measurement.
{"formula": "MgPuS2", "space_group": "P-3m1", "property": "plasma frequency and Fermi velocity", "method": {"name": "r²SCAN", "program": "The DFT code and BoltzTraP2 26.3.1", "known_error": "In our tests on 28 metals, its plasma frequencies missed the measured ones by 13% in the median and were mostly too high, most of all in the magnets Fe and FeSn, at 1.7 and 2.6 times the measured."}, "notes": ["BoltzTraP2 interpolated the bands from 744 irreducible k-points. The sums over the Fermi surface are at 300 K, without spin–orbit coupling. The plasma frequency is Drude's, unscreened. All electrons are taken to have one mean free path λ, which isn't calculated. Correlations that make electrons heavier are left out.", "In reality an actinide's 5f bands are much changed by spin–orbit coupling and by correlation, which are left out, so these figures are only a rough guide wherever those bands reach the Fermi level.", "These are the figures of the magnetic order that is given, and can change much with that order.", "The remaining notes are on the crystal's structure and ground state.", "A partly filled 5f shell has several states in r²SCAN, and a calculation can end in one that is up to 0.1 eV per atom above the lowest, with another gap and another ranking of the magnetic orders. In our tests, r²SCAN's volumes for metals with moments on plutonium ran from 6% too small to 10% too large.", "The ground state's moments on plutonium are the spins alone, without the orbital moments that spin–orbit coupling brings. The real moments on plutonium, and their order, may be quite different, and in many such metals they vanish.", "DFT can miss strong correlation in the 5f bands of plutonium, so the real states at the Fermi level may be quite different.", "The ground state's two gaps alone don't show whether spin–orbit coupling has inverted the bands.", "r²SCAN can give a metal moments that are too large, or that the real one lacks, and can choose the wrong order."], "caution": "Some of these results are doubtful; see the notes after them.", "values": {"plasma_frequency_eV": 0.33, "rms_fermi_velocity_1e5_m_per_s": 1.11, "resistivity_times_mean_free_path_1e-16_ohm_m2": 720, "lowest_plasma_frequency_eV": 0.16, "highest_plasma_frequency_eV": 0.39, "resistivity_times_mean_free_path_along_best_axis_1e-16_ohm_m2": 520, "resistivity_times_mean_free_path_along_worst_axis_1e-16_ohm_m2": null, "spin_polarisation_of_current_percent": 90}, "structure": {"cell": {"a": 3.765, "c": 19.542}, "sites": [["Mg", "1a", 0, 0, 0], ["Mg", "2d", "1/3", "2/3", 0.1521], ["Pu", "1b", 0, 0, 0.5], ["Pu", "2d", "1/3", "2/3", 0.6779], ["S", "2c", 0, 0, 0.2265], ["S", "2d", "1/3", "2/3", 0.4108], ["S", "2d", "1/3", "2/3", 0.924]], "relaxed_in": "r²SCAN", "starting_structure": "a calculated one from the Alexandria database"}, "ground_state": {"method": "r²SCAN", "program": "dft", "energy_above_hull_meV_per_atom": 37, "magnetic_order": "ferrimagnetic", "kind_of_order_is_decided_in_this_method": false}, "notes_on_the_results": {"notes": ["The plasma frequency is 0.39 eV in the ab plane and 0.16 along c, with a root mean square of 0.33.", "The resistivity times λ is 520 × 10⁻¹⁶ Ω m² in the ab plane and 3100 along c, with a harmonic mean of 720. A product of over 999 isn't given as a value, since it is only rough, and the k-mesh's noise can make it far too low.", "The mean plasma frequency is 0.33 eV for the majority spin and 0.08 eV for the minority spin, which add in squares. In these sums the two spins have 0.02 and 0.05 states per eV and atom, with root-mean-square velocities of 1.88 and 0.31 × 10⁵ m/s. With one relaxation time, the current's spin polarisation is 90%, in favour of the majority spin.", "A plasma frequency under 0.2 eV may be mostly the k-mesh's noise.", "In this method it has few carriers, whose number rests on a slight overlap of the bands, so these figures are only rough.", "The remaining notes are on the crystal's structure and ground state.", "The magnetic order is undecided, since the lowest states are too close to rank with confidence.", "The ground state's bands, in r²SCAN, touch or overlap only slightly, and that functional can close a real gap."]}, "run_times": {"this_property": ["r²SCAN single point with band energies, 8 runs (12 atoms, 450 k-points, spin-polarised): from 30 s (bands at 101 k-points) to 2.6 min (bands at 372 k-points) on 16 vCPUs, summing to 13 min.", "BoltzTraP2, band interpolation and Boltzmann transport, 4 runs (12 atoms, 11 bands): from 5 s (38 irreducible k-points) to 7 s (744 irreducible k-points) on 4 vCPUs (AMD EPYC), summing to 24 s.", "Together these used 3.6 vCPU-hours."]}}